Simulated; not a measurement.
{"step": "Ru(EtCp)(dmpd)* + H* → Ru(EtCp)* + Hdmpd*", "covered_by": "H*, 16 in the cell, or 10.1 a nm²", "abbreviations": {"dmpd": "2,4-dimethylpentadienyl, C7H11", "Hdmpd": "2,4-dimethyl-1,3-pentadiene, C7H12", "EtCp": "ethylcyclopentadienyl, C7H9"}, "face": "Ru(0001)", "about": "Part of a network of reactions for the thermal atomic layer deposition of Ru on itself. The slab was cut from the crystal at rev-vdW-DF2's lattice (a = 2.711, c = 4.276 Å), and is 6.4 Å thick, with its lowest 50% of atoms held. In rev-vdW-DF2's tests of this slab with Cl, CO and an adatom, a finer k-mesh than the energies' moved an energy of adsorption by up to 0.01 eV (0.5%), a wider cell (where the site was the same) by 0.01 eV (0.6%), and more held layers by 0.07 eV (3.3%), where the percentages are of those energies' mean size.", "method": "Plane-wave PAW DFT in our DFT code. rev-vdW-DF2 made the structures and vibrations, from starts that learned potentials proposed, and r²SCAN+rVV10, optB88-vdW and RPBE are single points on those structures. optB88-vdW is close kin to rev-vdW-DF2, so their agreement shows little. RPBE has no dispersion, so it binds large fragments too weakly, to the slab and to each other. A star marks what is adsorbed. Energies are electronic, with no zero-point energy unless they say so. PET-MAD ran with D3 dispersion. The slab is Ru100, with its lowest 50 atoms held, in a cell of 1.59 nm² by 27.5 Å, with a dipole correction. Its k-mesh is 2×2 shifted for structures and 3×3 shifted for energies, which are extrapolated from a Gaussian smearing of 0.2 eV. Each energy had a search for lower electronic states. rev-vdW-DF2's also tested for a magnet, and the other methods have spin only where it found one. In a bond or a structure the slab's atoms are marked (s) and the layer's (l), and z is from the slab's highest atom under the layer alone. Atoms count as bonded within 1.22 times the sum of their covalent radii plus 0.1 Å, and hollows of different stacking aren't told apart. Wavenumbers are with the slab held still, so by the reduced mass the stretch of a bond to one of its atoms is too low, by up to about half where that atom is much the lighter. The layer is held still too, so the stretch of a heavy atom's bond to one of its light atoms can be several times too low. The layer's copies are spectators, and whatever the equation names is added to them. Every structure has that same count, which stay whole on the slab but are arranged anew, and its energy is taken against the layer alone, as its own search arranged it, which needn't be the lowest way. What is added can squeeze the spectators into the rest of a small cell, which can cost more than on a wide face at this coverage. Only a metal atom that is added, bare or in a complex, may bond to spectators, and not if one of its ligands is their like. Any other bond to one counts as another species, and so as another step. Whether such a layer would form, or last at a process's temperature, isn't tested here. Each reactant and product is at its lowest found, in a cell of its own with the whole layer. But Ru(EtCp)(dmpd)* was sought by landing the free molecule, so a lower form may lie behind a barrier. A path may pass through such a form, and the values still count from the given one.", "the_layer_alone_in_rev-vdW-DF2": {"copies_by_their_bonds": {"H to 3 Ru": 16}}, "search": "The learned potential PET-MAD began 64 scans, and refined the lowest. DFT tried 2 of its lowest paths, and a lower one may exist. Moves between sites, of the spectators too, are taken to be faster than the step.", "known_errors": ["Against 15 barriers of small molecules on Ru, Rh, Ir and NiAl, derived from measurements (three are those of functionals that match molecular beams, one of them RPBE), the mean absolute error was 0.41 eV (46% of the mean size) in rev-vdW-DF2, 0.50 (55%) in r²SCAN+rVV10, 0.35 (39%) in optB88-vdW and 0.16 (18%) in RPBE. On average rev-vdW-DF2 put the 7 from the gas 0.56 eV (77%) too low, the 5 splittings on the surface 0.29 eV (31%) too low and the 3 recombinations 0.28 eV (22%) too high. In rev-vdW-DF2, 29 differences between them of over 0.2 eV (0.87 on average) were 58% off, and 86% had the right sign. So rev-vdW-DF2 missed our pass mark (0.2 eV and 25%, with differences under 50% off and 85% right in sign). RPBE met it. Trends between faces are barely tested. No measured case had a halogen, a precursor or a large ligand, or was on Mo or a silicide.", "In all 26 whole reactions that were checked against tabulated enthalpies (of metal halides, carbonyls and RuO₄), all four methods put the way from the gaseous precursor to the film too far uphill, by a mean 1.6 to 1.9 eV a molecule (47% to 57% of the mean size). Their spread doesn't show this error, and how it's shared among the steps is unknown.", "That check is of clean faces. Among spectators only two values were checked, water's binding among O on Ru and CO's barrier to burning among O on Rh (with 0.44 of a layer, against the measured 0.5), and the mean absolute error was 0.18 eV (20% of the mean size) in rev-vdW-DF2, 0.33 (37%) in r²SCAN+rVV10, 0.18 (21%) in optB88-vdW and 0.27 (30%) in RPBE. These are too few for a pass.", "A lower arrangement may exist. A fragment that is no step's reactant has seldom had such a start.", "Of 161 random states and tops on covered faces, a search twice as long from another seed found one lower by over 0.1 eV for 29 (18%), by 1.12 eV at most, and only a higher one for 25. It found one for 1 of the 2 that had none.", "In 14 random cases with no spin in the narrower cells, VASP's r²SCAN+rVV10 gave the saddles' heights over their two ends within 0.008 eV of this program's on average (1.0% of their mean size), and 0.04 eV at worst."], "outcome": "On the lowest proposed path DFT couldn't converge this step's saddle, so the barrier is only an estimate, which may be too high or too low. The top is no stationary point: DFT relaxed it with its reacting coordinates held where PET-MAD's path was highest, and with springs on any other bond within the adsorbate that was about to part. Its distances from the slab were held too, as a first relaxation slid away from that point or was otherwise unsound. ", "in_rev-vdW-DF2": {"apart": {"Ru(EtCp)(dmpd)*": "H to 1 Ru (×2)", "H*": "H to 3 Ru"}, "at_the_top": {"bonds_to_the_slab_Å": {"C2–Ru(s)": [2.22], "C10–Ru(s)": [2.48], "H36–Ru(s)": [1.87, 1.89, 1.89]}, "own_bonds_Å": {"C2–C5": 1.43, "C5–C6": 1.5, "Ru1–C10": 2.25, "C5–C10": 1.44, "Ru1–C12": 2.27, "C10–C12": 1.46, "Ru1–C13": 2.14, "C12–C13": 1.41, "C12–C16": 1.5, "C20–C24": 1.53, "Ru1–C27": 2.2, "C24–C27": 1.5, "Ru1–C28": 2.17, "C27–C28": 1.44, "Ru1–C30": 2.21, "C28–C30": 1.44, "Ru1–C32": 2.17, "C30–C32": 1.42, "Ru1–C34": 2.15, "C27–C34": 1.43, "C32–C34": 1.45}, "bader_charge_e": -0.07, "bader_charges_e": {"Ru1": 0.59, "C2": -0.15, "C5": -0.01, "C6": 0.01, "C10": -0.25, "C12": -0.05, "C13": -0.18, "C16": 0.02, "C20": 0.04, "C24": 0.08, "C27": -0.07, "C28": -0.1, "C30": -0.09, "C32": -0.1, "C34": -0.1}, "work_function_eV": {"the_layer_alone": 5.28, "with_it": 3.77}, "wavenumbers_cm-1": "11i 18 29 34 44 55 59 74 85 97 108 137 172 193 211 224 230 261 275 309 323 355 355 369 388 392 439 447 461 489 536 558 577 585 623 658 678 762 769 795 806 822 824 829 839 851 865 869 876 887 956 970 971 977 991 996 998 1028 1045 1047 1053 1060 1175 1189 1208 1209 1252 1276 1301 1303 1321 1339 1348 1350 1356 1368 1378 1382 1398 1412 1418 1426 1428 1445 1445 1453 1456 1462 2648 2785 2866 2907 2915 2948 2960 2961 2966 2985 3011 3021 3023 3028 3051 3097 3118 3123 3130 3140", "to_the_nearest_spectators_Å": ["H18–H(l) 2.29", "H36–H(l) 2.70", "H36–H(l) 2.73"]}}, "notes": ["Some of the clean face's values are from a cell of another width.", "The clean face's top is no saddle."], "run_times": ["a search for a fragment's layers with the learned potential PET-MAD (138 atoms): 2,236 s on 16 vCPUs (AMD EPYC).", "anneals by molecular dynamics, and relaxations with a learned potential, and not DFT (116 atoms): 110 s on one shared H100.", "relaxations with a learned potential, and not DFT (116 atoms): 1 s on one shared H100.", "rev-vdW-DF2 relaxation of a slab in our DFT code, 5 runs (116 atoms): 65 to 103 s each on 16 vCPUs (AMD EPYC).", "rev-vdW-DF2 single point on a slab in our DFT code, with a search for lower electronic states, 4 runs (116 to 152 atoms): 39 to 1,343 s each on 16 vCPUs (AMD EPYC).", "a search for a fragment's poses with the learned potential PET-MAD (135 atoms): 786 s on 16 vCPUs (AMD EPYC).", "a search for a step's saddles with the learned potential PET-MAD, 2 runs (136 to 152 atoms): 6,139 to 9,473 s each on 16 vCPUs (AMD EPYC).", "a search for a fragment's poses among spectators with the learned potential PET-MAD (151 atoms): 522 s on 16 vCPUs (AMD EPYC).", "rev-vdW-DF2 search for a saddle and its ends in our DFT code, with the learned potential PET-MAD choosing the steps (152 atoms): 19,606 s on 16 vCPUs (AMD EPYC).", "r²SCAN+rVV10 single point on a slab in our DFT code, with a search for lower electronic states, 2 runs (116 to 152 atoms): 326 to 578 s each on 16 vCPUs (AMD EPYC).", "optB88-vdW single point on a slab in our DFT code, with a search for lower electronic states, 2 runs (116 to 152 atoms): 128 to 247 s each on 16 vCPUs (AMD EPYC).", "RPBE single point on a slab in our DFT code, with a search for lower electronic states, 2 runs (116 to 152 atoms): 71 to 160 s each on 16 vCPUs (AMD EPYC).", "rev-vdW-DF2 relaxation of a held top in our DFT code, with the learned potential PET-MAD choosing the steps (152 atoms): 307 s on 16 vCPUs (AMD EPYC).", "rev-vdW-DF2 force constants of an adsorbate by finite differences in our DFT code, 6 runs (152 atoms): 1,821 to 2,606 s each on 16 vCPUs (AMD EPYC)."]}